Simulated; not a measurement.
{"formula": "Ca4Sb2S", "space_group": "I-42d", "property": "phonon spectrum", "method": {"name": "harmonic phonons by finite displacements in r²SCAN+rVV10", "program": "Our DFT code for the forces and phonopy 4.13 for the interpolation, with our own scripts for the force constants and sums", "known_error": "In our tests of r²SCAN, 11 of 136 crystals with a measured structure had an imaginary mode, and in 7 crystals whose lowest mode was at 20i to 73i cm⁻¹, VASP's lay within 9 cm⁻¹ of it."}, "notes": ["The LO–TO splitting is from Born charges and ε∞ found by perturbation theory in our DFT code with r²SCAN.", "The optical frequencies at Γ are without the shift of the longitudinal modes.", "The zone's boundary is listed only where a wave doubles the cell.", "A negative frequency is an imaginary one.", "Wavevectors q are in the reciprocal axes of the conventional cell.", "The values leave out spin–orbit coupling.", "The remaining notes are on the crystal's structure and ground state.", "The gap in r²SCAN+rVV10 is typically 20 to 30% too narrow, by our tests.", "With spin–orbit coupling a gap in r²SCAN+rVV10 is usually too narrow, so it needn't be nearer the real one than the gap without."], "caution": "Some of these results are doubtful; see the notes after them.", "structure": {"cell": {"a": 9.103, "c": 9.419}, "sites": [["Ca", "16e", 0.071, 0.1903, 0.3041], ["Sb", "8d", 0.3724, 0.25, 0.125], ["S", "4a", 0, 0, 0]], "relaxed_in": "r²SCAN+rVV10", "starting_structure": "a calculated one from the Materials Project"}, "values": {"has_imaginary_modes": true, "most_imaginary_frequency_cm-1": -16, "most_imaginary_at": "q = (0, 0, 1/2)", "highest_frequency_cm-1": 257, "optical_frequencies_at_gamma_cm-1": [50, 50, 70, 70, 71, 88, 88, 94, 98, 98, 105, 105, 110, 122, 122, 127, 135, 154, 155, 155, 157, 163, 170, 170, 182, 182, 188, 188, 197, 197, 198, 200, 200, 202, 209, 210, 230, 230, 242], "highest_longitudinal_frequency_at_gamma_cm-1": 257, "frequencies_at_zone_boundary_cm-1": {"q = (1/2, 0, 1/2)": [13, 51, 62, 62, 66, 79, 82, 88, 92, 95, 99, 105, 106, 109, 110, 119, 120, 120, 125, 129, 138, 142, 143, 148, 151, 167, 177, 180, 180, 184, 184, 193, 194, 198, 207, 207, 216, 216, 226, 227, 243, 252], "q = (0, 0, 1)": [41, 41, 57, 57, 75, 75, 78, 78, 79, 79, 97, 97, 97, 97, 117, 117, 118, 118, 136, 136, 156, 156, 157, 157, 173, 173, 180, 180, 182, 182, 183, 183, 187, 187, 197, 197, 214, 214, 229, 229, 237, 237], "q = (1/2, 1/2, 0)": [42, 42, 51, 51, 78, 78, 83, 83, 91, 91, 96, 96, 102, 102, 107, 107, 121, 121, 128, 128, 145, 145, 158, 158, 167, 167, 174, 174, 179, 179, 185, 185, 194, 194, 209, 209, 219, 219, 224, 224, 248, 248]}, "dispersion_cm-1": {"(ζ, 0, 0)": {"ζ = 0": [0, 0, 0, 50, 50, 70, 71, 72, 88, 88, 94, 98, 98, 105, 108, 109, 122, 127, 129, 135, 154, 155, 156, 157, 163, 170, 173, 182, 187, 188, 192, 197, 197, 198, 200, 202, 209, 210, 223, 230, 242, 257], "ζ = 1/2*": [32, 42, 51, 51, 60, 74, 84, 85, 87, 88, 93, 93, 99, 102, 108, 111, 117, 124, 129, 132, 149, 150, 158, 159, 161, 172, 177, 182, 183, 183, 191, 192, 192, 194, 199, 204, 207, 219, 222, 226, 243, 254], "ζ = 1": [41, 41, 57, 57, 75, 75, 78, 78, 79, 79, 97, 97, 97, 97, 117, 117, 118, 118, 136, 136, 156, 156, 157, 157, 173, 173, 180, 180, 182, 182, 183, 183, 187, 187, 197, 197, 214, 214, 229, 229, 237, 237]}, "(ζ, ζ, 0)": {"ζ = 0": [0, 0, 0, 50, 50, 70, 71, 72, 88, 88, 94, 98, 98, 105, 108, 109, 122, 127, 129, 135, 154, 155, 156, 157, 163, 170, 173, 182, 187, 188, 192, 197, 197, 198, 200, 202, 209, 210, 223, 230, 242, 257], "ζ = 1/4*": [25, 29, 50, 57, 61, 64, 75, 83, 88, 93, 94, 95, 96, 103, 104, 110, 121, 126, 128, 135, 148, 150, 157, 159, 163, 171, 171, 184, 184, 185, 185, 190, 197, 199, 201, 208, 210, 214, 226, 228, 243, 255], "ζ = 1/2": [42, 42, 51, 51, 78, 78, 83, 83, 91, 91, 96, 96, 102, 102, 107, 107, 121, 121, 128, 128, 145, 145, 158, 158, 167, 167, 174, 174, 179, 179, 185, 185, 194, 194, 209, 209, 219, 219, 224, 224, 248, 248]}, "(0, 0, ζ)": {"ζ = 0": [0, 0, 0, 50, 70, 70, 71, 79, 88, 88, 94, 98, 101, 105, 105, 109, 122, 122, 127, 149, 154, 155, 155, 157, 170, 170, 182, 182, 184, 188, 188, 197, 197, 200, 200, 202, 209, 210, 228, 230, 230, 242], "ζ = 1/2": [-16, 36, 36, 65, 76, 76, 76, 84, 97, 97, 98, 105, 105, 110, 112, 113, 113, 126, 130, 133, 137, 137, 144, 150, 174, 177, 177, 183, 183, 187, 187, 187, 192, 193, 203, 203, 204, 218, 234, 234, 234, 240], "ζ = 1": [41, 41, 57, 57, 75, 75, 78, 78, 79, 79, 97, 97, 97, 97, 117, 117, 118, 118, 136, 136, 156, 156, 157, 157, 173, 173, 180, 180, 182, 182, 183, 183, 187, 187, 197, 197, 214, 214, 229, 229, 237, 237]}}, "density_of_states": {"bin_width_cm-1": 20, "percent_of_modes": [1, 2, 5, 8, 12, 13, 9, 9, 8, 15, 9, 5, 4], "percent_imaginary": 0.1}, "mean_frequency_cm-1": null, "zero_point_energy_meV_per_atom": null, "vibrational_entropy_J_per_K_mol_atoms": null, "isochoric_heat_capacity_J_per_K_mol_atoms": null}, "ground_state": {"method": "r²SCAN+rVV10", "program": "our DFT code", "energy_above_hull_meV_per_atom": 68, "magnetic_order": "none"}, "notes_on_the_results": {"notes": ["The force constants are from frozen waves at 4 distinct wavevectors, on a superlattice that is at least 15 Å across. One more wave was calculated, where the interpolation was imaginary.", "There are imaginary modes at 1 of the 5 wavevectors that were calculated. The lowest calculated mode is 16i cm⁻¹ at q = (0, 0, 1/2). It has 55% of its kinetic energy on S, 25% on Sb and 20% on Ca, and moves the atoms mostly along c. S moves furthest. So the crystal would probably distort at 0 K, unless zero-point motion prevents it. Heat can make such a structure stable, which harmonic phonons can't show.", "The sums over the modes don't count as values, since they need every mode to be real. With every imaginary mode taken as a real one of the same size, the sums over the zone give a mean frequency of 143 cm⁻¹, a zero-point energy of 26.5 meV per atom, and at 298 K an entropy of 37.5 and a heat capacity of 23.8 J/(K·mol of atoms).", "The dispersion's lines are in the reciprocal axes of the conventional cell, and run from Γ up to the wave that doubles the primitive cell. A point with * is interpolated, which is least sure for the lowest branches, and can make a real mode imaginary. At ζ = 0 the longitudinal modes have their shift for that direction. A mode with * that lies below the lowest calculated one may be the interpolation's own error. Here the interpolation may well make the lowest modes too soft."]}, "run_times": {"this_property": ["Our DFT code, r²SCAN+rVV10 single point (14 atoms, 4×4×4 k-mesh): 25 s on 4 vCPUs (AMD EPYC).", "Our DFT code, r²SCAN+rVV10 single point, 58 runs: from 10 s (14 atoms, 4×4×4 k-mesh) to 74 s (56 atoms, 16 k-points) on 16 vCPUs, summing to 25 min.", "Our DFT code, r²SCAN DFPT permittivity and Born charges with their ground state (14 atoms, 4×4×4 k-mesh, further k-points of its own for the field's response): 34 s on 16 vCPUs (AMD EPYC).", "phonopy, phonon spectrum and thermal properties from given force constants (14 atoms): 3 s on 4 vCPUs (AMD EPYC).", "phonopy, phonon density of states from given force constants (14 atoms): 2 s on 4 vCPUs (AMD EPYC).", "phonopy, phonon dispersion from given force constants (14 atoms): 2 s on 4 vCPUs (AMD EPYC).", "Together these used 7.0 vCPU-hours."]}}